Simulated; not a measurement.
{"formula": "Ca4Bi2Sb", "space_group": "I-42d", "property": "band gap", "method": {"name": "HSE06, without phonons or spin–orbit coupling", "program": "dft", "known_error": "In our tests HSE06 closed several narrow gaps, of up to 0.3 eV, and an optical one of 0.75 eV. A zero can also be false where the real crystal has a lower symmetry."}, "caution": "The crystal's structure or ground state is in some doubt; see the notes after the results.", "values": {"band_gap_eV": 0.0, "band_gap_with_spin_orbit_eV": null}, "structure": {"cell": {"a": 9.513, "c": 9.586}, "sites": [["Ca", "16e", 0.0729, 0.1778, 0.2973], ["Bi", "8d", 0.379, 0.25, 0.125], ["Sb", "4a", 0, 0, 0]], "relaxed_in": "r²SCAN+rVV10", "starting_structure": "a guess, made by putting other elements into another crystal's structure, and relaxing or resizing it with learned potentials"}, "ground_state": {"method": "r²SCAN+rVV10", "program": "dft", "energy_above_hull_meV_per_atom": 11, "band_gap_eV": 0.0, "band_gap_with_spin_orbit_eV": 0.0, "magnetic_order": "none"}, "notes_on_the_results": {"notes": ["HSE06 with spin–orbit coupling wasn't run, since so plain a metal would have no gap with it either.", "The remaining notes are on the crystal's structure and ground state.", "Spin–orbit coupling takes the ground state's density of states at the Fermi level from 0.68 to 0.43 per eV per atom. So large a change may come from a sharp peak, and is then unreliable."]}, "run_times": {"this_property": ["HSE06 single point with band energies (14 atoms, 32 k-points, bands at 2 k-points): 57 s on 16 vCPUs (AMD EPYC)."]}}